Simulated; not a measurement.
{"formula": "ThReI", "space_group": "R-3m", "property": "optical response and colour of a metal", "method": {"name": "r²SCAN+rVV10", "program": "dft", "known_error": "In our tests on 21 metals, its reflectance near 633 nm missed the measured one by 4 percentage points in the median, but by 19 to 28 in copper, TiN and AuAl₂, and in an earlier test by 38 in VN."}, "notes": ["The spectrum is that of independent particles, without local fields or spin–orbit coupling. The free electrons' damping isn't calculated, but taken as 0.1 eV. The transitions between bands are smeared by 0.1 eV, and their lifetimes, which would smooth peaks and dips, are left out.", "A reflectance is a flat surface's at normal incidence, and the colour is that of its mirror reflection in daylight. They and ε are means over polarisations. The film is free-standing and has that mean ε, and the sunlight is AM1.5G. The sphere is far smaller than the wavelength, and a value for a range is a mean over photon energy. The dip is the lowest clear local minimum from 390 to 750 nm, and its place is only rough.", "Local fields would change ε most for light polarised perpendicular to its layers.", "The lowest plasmon is taken as the first energy at which ε₁ rises through zero with an ε₂ under 2, or under 5 if that zero is sharp. The strongest peak of energy loss can lie far higher. Over 8 eV ε₁ often grazes zero, so the plasmon can be many eV wide, and another zero could have counted. Its energy hasn't been tested against measurement."], "values": {"unscreened_plasma_energy_of_free_electrons_eV": 2.22, "least_unscreened_plasma_energy_over_polarisations_eV": 0.17, "polarisation_of_plasmon_and_onset": "across c", "lowest_plasmon_eV": 15.49, "interband_onset_eV": null, "reflectance_percent": {"450 nm": 31, "550 nm": 38, "633 nm": 38, "650 nm": 37}, "permittivity_at_633_nm": {"ε1": 10, "ε2": 9.6}, "dip_in_reflectance": {"wavelength_nm": 460, "reflectance_percent": 31}, "interband_ε2": {"0.5 eV": 7.7, "0.75 eV": 15, "1 eV": 13, "1.25 eV": 6.7, "1.5 eV": 5.7, "2 eV": 9.8, "3 eV": 9.0, "5 eV": 11}, "colour_CIELAB": {"L*": 68, "a*": -3, "b*": 7, "C*": 8}, "sunlight_absorbed_by_an_opaque_piece_percent": 62, "daylight_through_a_10_nm_film_percent": 39, "width_of_hyperbolic_range_eV": 0.08, "absorption_of_a_small_sphere_in_water_um2_per_um3": {"400 to 700 nm": 10, "700 to 1350 nm": 5.3}, "mean_interband_ε2_from_800_to_2500_nm": 10}, "structure": {"cell": {"a": 4.22, "c": 36.149}, "sites": [["Th", "6c", 0, 0, 0.0566], ["Re", "6c", 0, 0, 0.3415], ["I", "6c", 0, 0, 0.2141]], "relaxed_in": "r²SCAN+rVV10", "starting_structure": "a calculated one from the Alexandria database"}, "ground_state": {"method": "r²SCAN+rVV10", "program": "dft", "energy_above_hull_meV_per_atom": 0, "magnetic_order": "none"}, "notes_on_the_results": {"notes": ["The free electrons' plasma energy is 2.22 eV (2.7 across c and 0.2 along c). The plasmon is given for light polarised across c, where the crystal conducts best. That polarisation's ε₁ first rises through zero at 0.52 eV, but with an ε₂ of 17 that is too damped to count as a plasmon. The lowest zero that is sharp, or has little loss, is the plasmon at 15.49 eV.", "Up to 8 eV, the mean ε₂ of the transitions between bands has local peaks of 14 at 0.8 eV, 10 at 2.2 eV, 14 at 3.6 eV and 11 at 5.2 eV. For light polarised across c, the ε₂ of the transitions between bands is already over 1 at 0.3 eV, the lowest energy that is looked at, so no onset is given. A clear window, in which it stays under 1 just above the plasmon, is looked for only where the plasmon lies under 5 eV.", "At 633 nm, depending on the polarisation, it reflects 40% across c and 32% along c, a contrast of 8 points.", "Between 0.5 and 5 eV, a small sphere of it in water absorbs with its most prominent peak at 2.60 eV, where its cross-section for each volume is 16 μm² per μm³ and ε is 2.8 + 8.1i for the polarisation that absorbs most. By 5 eV that cross-section has risen further, to 36. The sphere's plasmon needs ε₁ near −3.5 and a small ε₂.", "From 0.3 eV, the lowest energy that is looked at, to 0.38 eV the crystal is hyperbolic: ε₁ is negative for one polarisation and positive for another, and in both larger in size than ε₂. The loss matters least at 0.30 eV, where ε is −53 + 39i across c and 12 + 0.21i along c. Its upper end is set by the negative ε₁, and just beyond it ε is −23 + 24i across c."]}, "run_times": {"this_property": ["r²SCAN+rVV10 single point with independent-particle optics (6 atoms, 432 k-points, 131 bands, k·p interpolation between the k-points): 1.9 min on 4 vCPUs (Intel Xeon)."]}}